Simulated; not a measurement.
{"series": "In on the P site of InP in a stack of Al₂O₃ on In-terminated InP(001), by its depth at interface 2, the lower cation-terminated (001) face of InP under Al₂O₃", "what_changes": "its depth, and with it the local bonds and strain, and the potential of any built-in field, which in a glass is an accident of this small cell", "about": "These values are gathered from the members' own records, and the series may have further members that aren't given here. A pair of members is compared in the methods that have both. The methods disagree on it if two put it in opposite orders, each by more than any stated margin, and it's otherwise too close to tell if one is within that margin. Signs are counted likewise. A percentage is null where the mean size is within the margin. Agreement between methods doesn't show that they're right.", "quantities": [{"quantity": "the level +4/+3, in eV over the valence edge of InP", "methods_and_checks": ["Plane-wave PAW DFT, with waves that fade out about a cutoff of 510 eV and end at 561, the one k-point (¼, ¼, ¼) and 0.01 eV of Gaussian smearing. The meta-GGA r²SCAN and the screened hybrid HSE06 each relaxed all the atoms, at a fixed lattice. Each cell is a periodic stack of 200 to 350 atoms or so, and a charge's images are corrected for in a model of layered dielectrics. Each charge has the lowest form that a search found near that site with the charge kept at the defect. Where a level lies outside the stack's gap, one of its charges is only metastable, and may lie several eV over a form that gives its carrier to the bands. A layer's band edges are calculated apart, in the same functional on a k-mesh, and lined up by the potential at its inner atoms. They are the bulk material's, and lack a thin layer's confinement, though a monolayer's are those of the lone sheet. A crystal's have r²SCAN's shift from spin–orbit coupling, which nothing else has, and a glass's lie in the tails of its bands. Against 10 measured levels of dangling bonds at Si and SiC under SiO₂, HSE06 was 0.58 eV off on average (28% of the gap). That failed our check, as it did no better between like cases than predicting no change. On Si its +1/0 levels were on average 0.31 eV too low (28%), and its 0/−1 levels 0.13 eV too high (12%). On SiC those of a C adatom over a second-layer C, which may not be the measured centre, were 2.01 eV too high (62%). Against 46 measured levels of main-group defects in bulk crystals, placed in the middle of such stacks' channels, HSE06 gave a value for 43, and was 0.13 eV off on average (7% of the gap). That missed our marks, but beat predicting no change between like cases. Against 24 measured levels of transition metals placed likewise, HSE06 was 0.18 eV off on average (13% of the gap). That passed our check. Against 9 measured levels in insulators, which are less surely assigned, HSE06 gave a value for 7, and was 0.54 eV off on average (8% of the insulator's calculated gap), mostly too low. That missed our marks, but beat predicting no change between like cases. Against 36 measured valence offsets at insulators, HSE06 was 0.73 eV off on average (36% of their size), mostly too low. That missed our marks, but beat predicting no change between like cases. HSE06's isotropic hyperfine couplings were a median of 22% from 9 measured ones. That missed our marks, but beat predicting no change between like cases. On Al₂O₃ on In-terminated InP(001): The disorder of so small a cell leaves a built-in field of about 0.5 V/nm in the film, in HSE06, which shifts its levels with depth."], "members": [{"member": "1.1 Å into the InP from interface 2, the lower cation-terminated (001) face of InP under Al₂O₃ (at P14, which was bonded to four In)", "note": "In HSE06 these atoms have left their sites in the clean stack, by up to 2.0 Å: in charge +4, +3, +2, +1 and 0, In263. The energies and levels of such a charge include that rearrangement. In charge +4 and +1 the atoms ended in different forms in HSE06 and r²SCAN, so part of their difference is one of structure. In HSE06's charge −2 the stack has rebonded well beyond the defect, and an atom over 5 Å away has moved by over 1 Å. Its energy and levels include that rearrangement.", "HSE06": 0.13, "HISS": 0.19, "TASK": -0.06, "r²SCAN": 0.06}, {"member": "4.7 Å into the InP from interface 2, the lower cation-terminated (001) face of InP under Al₂O₃ (at P25, which was bonded to four In)", "note": "In HSE06 these atoms have left their sites in the clean stack, by up to 1.7 Å: in charge +4 and +3, In263. The energies and levels of such a charge include that rearrangement. In charge +2 the atoms ended in different forms in HSE06 and r²SCAN, so part of their difference is one of structure.", "HSE06": 0.19, "HISS": 0.33, "TASK": -0.02, "r²SCAN": -0.08}, {"member": "7.8 Å into the InP from interface 2, the lower cation-terminated (001) face of InP under Al₂O₃ (at P46, which was bonded to four In)", "note": "In HSE06 these two charges are never the lowest together. In HSE06 these atoms have left their sites in the clean stack, by up to 1.9 Å: in charge +4 and +3, In263. The energies and levels of such a charge include that rearrangement. In charge +3 the atoms ended in different forms in HSE06 and r²SCAN, so part of their difference is one of structure.", "HSE06": 0.27, "HISS": 0.36, "TASK": 0.0}], "agreement": {"margin": 0.05, "HISS against HSE06": {"on_each_member's_sign": {"agree": 3, "disagree": 0}, "on_each_pair's_order": {"agree": 2, "disagree": 0, "too_close_to_tell": 1}, "mean_difference": 0.0967, "mean_absolute_difference_as_percent_of_the_mean_size": 49.2, "mean_absolute_difference_in_changes_between_members_as_percent_of_their_mean_size": 57.1}, "TASK against HSE06": {"on_each_member's_sign": {"agree": 0, "disagree": 1, "too_close_to_tell": 2}, "on_each_pair's_order": {"agree": 1, "disagree": 0, "too_close_to_tell": 2}, "mean_difference": -0.223, "mean_absolute_difference_as_percent_of_the_mean_size": 113.6, "mean_absolute_difference_in_changes_between_members_as_percent_of_their_mean_size": 57.1}, "r²SCAN against HSE06": {"on_each_member's_sign": {"agree": 1, "disagree": 1}, "on_each_pair's_order": {"agree": 0, "disagree": 1}, "mean_difference": -0.17, "mean_absolute_difference_as_percent_of_the_mean_size": 106.2, "mean_absolute_difference_in_changes_between_members_as_percent_of_their_mean_size": 333.3}}}, {"quantity": "the level +4/+2, in eV over the valence edge of InP", "methods_and_checks": ["Plane-wave PAW DFT, with waves that fade out about a cutoff of 510 eV and end at 561, the one k-point (¼, ¼, ¼) and 0.01 eV of Gaussian smearing. The meta-GGA r²SCAN and the screened hybrid HSE06 each relaxed all the atoms, at a fixed lattice. Each cell is a periodic stack of 200 to 350 atoms or so, and a charge's images are corrected for in a model of layered dielectrics. Each charge has the lowest form that a search found near that site with the charge kept at the defect. Where a level lies outside the stack's gap, one of its charges is only metastable, and may lie several eV over a form that gives its carrier to the bands. A layer's band edges are calculated apart, in the same functional on a k-mesh, and lined up by the potential at its inner atoms. They are the bulk material's, and lack a thin layer's confinement, though a monolayer's are those of the lone sheet. A crystal's have r²SCAN's shift from spin–orbit coupling, which nothing else has, and a glass's lie in the tails of its bands. Against 10 measured levels of dangling bonds at Si and SiC under SiO₂, HSE06 was 0.58 eV off on average (28% of the gap). That failed our check, as it did no better between like cases than predicting no change. On Si its +1/0 levels were on average 0.31 eV too low (28%), and its 0/−1 levels 0.13 eV too high (12%). On SiC those of a C adatom over a second-layer C, which may not be the measured centre, were 2.01 eV too high (62%). Against 46 measured levels of main-group defects in bulk crystals, placed in the middle of such stacks' channels, HSE06 gave a value for 43, and was 0.13 eV off on average (7% of the gap). That missed our marks, but beat predicting no change between like cases. Against 24 measured levels of transition metals placed likewise, HSE06 was 0.18 eV off on average (13% of the gap). That passed our check. Against 9 measured levels in insulators, which are less surely assigned, HSE06 gave a value for 7, and was 0.54 eV off on average (8% of the insulator's calculated gap), mostly too low. That missed our marks, but beat predicting no change between like cases. Against 36 measured valence offsets at insulators, HSE06 was 0.73 eV off on average (36% of their size), mostly too low. That missed our marks, but beat predicting no change between like cases. HSE06's isotropic hyperfine couplings were a median of 22% from 9 measured ones. That missed our marks, but beat predicting no change between like cases. On Al₂O₃ on In-terminated InP(001): The disorder of so small a cell leaves a built-in field of about 0.5 V/nm in the film, in HSE06, which shifts its levels with depth."], "members": [{"member": "1.1 Å into the InP from interface 2, the lower cation-terminated (001) face of InP under Al₂O₃ (at P14, which was bonded to four In)", "note": "In HSE06 these atoms have left their sites in the clean stack, by up to 2.0 Å: in charge +4, +3, +2, +1 and 0, In263. The energies and levels of such a charge include that rearrangement. In charge +4 and +1 the atoms ended in different forms in HSE06 and r²SCAN, so part of their difference is one of structure. In HSE06's charge −2 the stack has rebonded well beyond the defect, and an atom over 5 Å away has moved by over 1 Å. Its energy and levels include that rearrangement.", "HSE06": 0.13, "HISS": 0.22, "TASK": -0.06, "r²SCAN": 0.0}, {"member": "7.8 Å into the InP from interface 2, the lower cation-terminated (001) face of InP under Al₂O₃ (at P46, which was bonded to four In)", "note": "In HSE06 these atoms have left their sites in the clean stack, by up to 1.9 Å: in charge +4 and +3, In263. The energies and levels of such a charge include that rearrangement. In charge +3 the atoms ended in different forms in HSE06 and r²SCAN, so part of their difference is one of structure.", "HSE06": 0.18, "HISS": 0.24, "TASK": -0.1}], "agreement": {"margin": 0.05, "HISS against HSE06": {"on_each_member's_sign": {"agree": 2, "disagree": 0}, "on_each_pair's_order": {"agree": 0, "disagree": 0, "too_close_to_tell": 1}, "mean_difference": 0.075, "mean_absolute_difference_as_percent_of_the_mean_size": 48.4, "mean_absolute_difference_in_changes_between_members_as_percent_of_their_mean_size": null}, "TASK against HSE06": {"on_each_member's_sign": {"agree": 0, "disagree": 2}, "on_each_pair's_order": {"agree": 0, "disagree": 0, "too_close_to_tell": 1}, "mean_difference": -0.235, "mean_absolute_difference_as_percent_of_the_mean_size": 151.6, "mean_absolute_difference_in_changes_between_members_as_percent_of_their_mean_size": null}}}, {"quantity": "the level +3/+2, in eV over the valence edge of InP", "methods_and_checks": ["Plane-wave PAW DFT, with waves that fade out about a cutoff of 510 eV and end at 561, the one k-point (¼, ¼, ¼) and 0.01 eV of Gaussian smearing. The meta-GGA r²SCAN and the screened hybrid HSE06 each relaxed all the atoms, at a fixed lattice. Each cell is a periodic stack of 200 to 350 atoms or so, and a charge's images are corrected for in a model of layered dielectrics. Each charge has the lowest form that a search found near that site with the charge kept at the defect. Where a level lies outside the stack's gap, one of its charges is only metastable, and may lie several eV over a form that gives its carrier to the bands. A layer's band edges are calculated apart, in the same functional on a k-mesh, and lined up by the potential at its inner atoms. They are the bulk material's, and lack a thin layer's confinement, though a monolayer's are those of the lone sheet. A crystal's have r²SCAN's shift from spin–orbit coupling, which nothing else has, and a glass's lie in the tails of its bands. Against 10 measured levels of dangling bonds at Si and SiC under SiO₂, HSE06 was 0.58 eV off on average (28% of the gap). That failed our check, as it did no better between like cases than predicting no change. On Si its +1/0 levels were on average 0.31 eV too low (28%), and its 0/−1 levels 0.13 eV too high (12%). On SiC those of a C adatom over a second-layer C, which may not be the measured centre, were 2.01 eV too high (62%). Against 46 measured levels of main-group defects in bulk crystals, placed in the middle of such stacks' channels, HSE06 gave a value for 43, and was 0.13 eV off on average (7% of the gap). That missed our marks, but beat predicting no change between like cases. Against 24 measured levels of transition metals placed likewise, HSE06 was 0.18 eV off on average (13% of the gap). That passed our check. Against 9 measured levels in insulators, which are less surely assigned, HSE06 gave a value for 7, and was 0.54 eV off on average (8% of the insulator's calculated gap), mostly too low. That missed our marks, but beat predicting no change between like cases. Against 36 measured valence offsets at insulators, HSE06 was 0.73 eV off on average (36% of their size), mostly too low. That missed our marks, but beat predicting no change between like cases. HSE06's isotropic hyperfine couplings were a median of 22% from 9 measured ones. That missed our marks, but beat predicting no change between like cases. On Al₂O₃ on In-terminated InP(001): The disorder of so small a cell leaves a built-in field of about 0.5 V/nm in the film, in HSE06, which shifts its levels with depth."], "members": [{"member": "1.1 Å into the InP from interface 2, the lower cation-terminated (001) face of InP under Al₂O₃ (at P14, which was bonded to four In)", "note": "In HSE06 these atoms have left their sites in the clean stack, by up to 2.0 Å: in charge +4, +3, +2, +1 and 0, In263. The energies and levels of such a charge include that rearrangement. In charge +4 and +1 the atoms ended in different forms in HSE06 and r²SCAN, so part of their difference is one of structure. In HSE06's charge −2 the stack has rebonded well beyond the defect, and an atom over 5 Å away has moved by over 1 Å. Its energy and levels include that rearrangement.", "HSE06": 0.13, "HISS": 0.24, "TASK": -0.06, "r²SCAN": -0.05}, {"member": "4.7 Å into the InP from interface 2, the lower cation-terminated (001) face of InP under Al₂O₃ (at P25, which was bonded to four In)", "note": "In HSE06 these two charges are never the lowest together. In HSE06 these atoms have left their sites in the clean stack, by up to 1.7 Å: in charge +4 and +3, In263. The energies and levels of such a charge include that rearrangement. In charge +2 the atoms ended in different forms in HSE06 and r²SCAN, so part of their difference is one of structure.", "HSE06": 0.28, "HISS": 0.44, "TASK": 0.1, "r²SCAN": -0.07}, {"member": "7.8 Å into the InP from interface 2, the lower cation-terminated (001) face of InP under Al₂O₃ (at P46, which was bonded to four In)", "note": "In HSE06 these two charges are never the lowest together. In HSE06 these atoms have left their sites in the clean stack, by up to 1.9 Å: in charge +4 and +3, In263. The energies and levels of such a charge include that rearrangement. In charge +3 the atoms ended in different forms in HSE06 and r²SCAN, so part of their difference is one of structure.", "HSE06": 0.09, "HISS": 0.12, "TASK": -0.21, "r²SCAN": -0.2}], "agreement": {"margin": 0.05, "HISS against HSE06": {"on_each_member's_sign": {"agree": 3, "disagree": 0}, "on_each_pair's_order": {"agree": 2, "disagree": 0, "too_close_to_tell": 1}, "mean_difference": 0.1, "mean_absolute_difference_as_percent_of_the_mean_size": 60.0, "mean_absolute_difference_in_changes_between_members_as_percent_of_their_mean_size": 68.4}, "TASK against HSE06": {"on_each_member's_sign": {"agree": 1, "disagree": 2}, "on_each_pair's_order": {"agree": 2, "disagree": 0, "too_close_to_tell": 1}, "mean_difference": -0.223, "mean_absolute_difference_as_percent_of_the_mean_size": 134.0, "mean_absolute_difference_in_changes_between_members_as_percent_of_their_mean_size": 63.2}, "r²SCAN against HSE06": {"on_each_member's_sign": {"agree": 0, "disagree": 2, "too_close_to_tell": 1}, "on_each_pair's_order": {"agree": 1, "disagree": 0, "too_close_to_tell": 2}, "mean_difference": -0.273, "mean_absolute_difference_as_percent_of_the_mean_size": 164.0, "mean_absolute_difference_in_changes_between_members_as_percent_of_their_mean_size": 89.5}}}, {"quantity": "the level +2/+1, in eV over the valence edge of InP", "methods_and_checks": ["Plane-wave PAW DFT, with waves that fade out about a cutoff of 510 eV and end at 561, the one k-point (¼, ¼, ¼) and 0.01 eV of Gaussian smearing. The meta-GGA r²SCAN and the screened hybrid HSE06 each relaxed all the atoms, at a fixed lattice. Each cell is a periodic stack of 200 to 350 atoms or so, and a charge's images are corrected for in a model of layered dielectrics. Each charge has the lowest form that a search found near that site with the charge kept at the defect. Where a level lies outside the stack's gap, one of its charges is only metastable, and may lie several eV over a form that gives its carrier to the bands. A layer's band edges are calculated apart, in the same functional on a k-mesh, and lined up by the potential at its inner atoms. They are the bulk material's, and lack a thin layer's confinement, though a monolayer's are those of the lone sheet. A crystal's have r²SCAN's shift from spin–orbit coupling, which nothing else has, and a glass's lie in the tails of its bands. Against 10 measured levels of dangling bonds at Si and SiC under SiO₂, HSE06 was 0.58 eV off on average (28% of the gap). That failed our check, as it did no better between like cases than predicting no change. On Si its +1/0 levels were on average 0.31 eV too low (28%), and its 0/−1 levels 0.13 eV too high (12%). On SiC those of a C adatom over a second-layer C, which may not be the measured centre, were 2.01 eV too high (62%). Against 46 measured levels of main-group defects in bulk crystals, placed in the middle of such stacks' channels, HSE06 gave a value for 43, and was 0.13 eV off on average (7% of the gap). That missed our marks, but beat predicting no change between like cases. Against 24 measured levels of transition metals placed likewise, HSE06 was 0.18 eV off on average (13% of the gap). That passed our check. Against 9 measured levels in insulators, which are less surely assigned, HSE06 gave a value for 7, and was 0.54 eV off on average (8% of the insulator's calculated gap), mostly too low. That missed our marks, but beat predicting no change between like cases. Against 36 measured valence offsets at insulators, HSE06 was 0.73 eV off on average (36% of their size), mostly too low. That missed our marks, but beat predicting no change between like cases. HSE06's isotropic hyperfine couplings were a median of 22% from 9 measured ones. That missed our marks, but beat predicting no change between like cases. On Al₂O₃ on In-terminated InP(001): The disorder of so small a cell leaves a built-in field of about 0.5 V/nm in the film, in HSE06, which shifts its levels with depth."], "members": [{"member": "1.1 Å into the InP from interface 2, the lower cation-terminated (001) face of InP under Al₂O₃ (at P14, which was bonded to four In)", "note": "In HSE06 these two charges are never the lowest together. In HSE06 these atoms have left their sites in the clean stack, by up to 2.0 Å: in charge +4, +3, +2, +1 and 0, In263. The energies and levels of such a charge include that rearrangement. In charge +4 and +1 the atoms ended in different forms in HSE06 and r²SCAN, so part of their difference is one of structure. In HSE06's charge −2 the stack has rebonded well beyond the defect, and an atom over 5 Å away has moved by over 1 Å. Its energy and levels include that rearrangement.", "HSE06": 1.09, "HISS": 1.33, "TASK": 0.82, "r²SCAN": 0.74}, {"member": "4.7 Å into the InP from interface 2, the lower cation-terminated (001) face of InP under Al₂O₃ (at P25, which was bonded to four In)", "note": "In HSE06 these two charges are never the lowest together. In HSE06 these atoms have left their sites in the clean stack, by up to 1.7 Å: in charge +4 and +3, In263. The energies and levels of such a charge include that rearrangement. In charge +2 the atoms ended in different forms in HSE06 and r²SCAN, so part of their difference is one of structure.", "HSE06": 0.27, "HISS": 0.46, "TASK": -0.06, "r²SCAN": -0.04}, {"member": "7.8 Å into the InP from interface 2, the lower cation-terminated (001) face of InP under Al₂O₃ (at P46, which was bonded to four In)", "note": "In HSE06 these atoms have left their sites in the clean stack, by up to 1.9 Å: in charge +4 and +3, In263. The energies and levels of such a charge include that rearrangement. In charge +3 the atoms ended in different forms in HSE06 and r²SCAN, so part of their difference is one of structure.", "HSE06": 0.36, "HISS": 0.41, "TASK": 0.15, "r²SCAN": 0.17}], "agreement": {"margin": 0.05, "HISS against HSE06": {"on_each_member's_sign": {"agree": 3, "disagree": 0}, "on_each_pair's_order": {"agree": 2, "disagree": 0, "too_close_to_tell": 1}, "mean_difference": 0.16, "mean_absolute_difference_as_percent_of_the_mean_size": 27.9, "mean_absolute_difference_in_changes_between_members_as_percent_of_their_mean_size": 23.2}, "TASK against HSE06": {"on_each_member's_sign": {"agree": 2, "disagree": 1}, "on_each_pair's_order": {"agree": 3, "disagree": 0}, "mean_difference": -0.27, "mean_absolute_difference_as_percent_of_the_mean_size": 47.1, "mean_absolute_difference_in_changes_between_members_as_percent_of_their_mean_size": 14.6}, "r²SCAN against HSE06": {"on_each_member's_sign": {"agree": 2, "disagree": 0, "too_close_to_tell": 1}, "on_each_pair's_order": {"agree": 3, "disagree": 0}, "mean_difference": -0.283, "mean_absolute_difference_as_percent_of_the_mean_size": 49.4, "mean_absolute_difference_in_changes_between_members_as_percent_of_their_mean_size": 19.5}}}, {"quantity": "the level +1/0, in eV over the valence edge of InP", "methods_and_checks": ["Plane-wave PAW DFT, with waves that fade out about a cutoff of 510 eV and end at 561, the one k-point (¼, ¼, ¼) and 0.01 eV of Gaussian smearing. The meta-GGA r²SCAN and the screened hybrid HSE06 each relaxed all the atoms, at a fixed lattice. Each cell is a periodic stack of 200 to 350 atoms or so, and a charge's images are corrected for in a model of layered dielectrics. Each charge has the lowest form that a search found near that site with the charge kept at the defect. Where a level lies outside the stack's gap, one of its charges is only metastable, and may lie several eV over a form that gives its carrier to the bands. A layer's band edges are calculated apart, in the same functional on a k-mesh, and lined up by the potential at its inner atoms. They are the bulk material's, and lack a thin layer's confinement, though a monolayer's are those of the lone sheet. A crystal's have r²SCAN's shift from spin–orbit coupling, which nothing else has, and a glass's lie in the tails of its bands. Against 10 measured levels of dangling bonds at Si and SiC under SiO₂, HSE06 was 0.58 eV off on average (28% of the gap). That failed our check, as it did no better between like cases than predicting no change. On Si its +1/0 levels were on average 0.31 eV too low (28%), and its 0/−1 levels 0.13 eV too high (12%). On SiC those of a C adatom over a second-layer C, which may not be the measured centre, were 2.01 eV too high (62%). Against 46 measured levels of main-group defects in bulk crystals, placed in the middle of such stacks' channels, HSE06 gave a value for 43, and was 0.13 eV off on average (7% of the gap). That missed our marks, but beat predicting no change between like cases. Against 24 measured levels of transition metals placed likewise, HSE06 was 0.18 eV off on average (13% of the gap). That passed our check. Against 9 measured levels in insulators, which are less surely assigned, HSE06 gave a value for 7, and was 0.54 eV off on average (8% of the insulator's calculated gap), mostly too low. That missed our marks, but beat predicting no change between like cases. Against 36 measured valence offsets at insulators, HSE06 was 0.73 eV off on average (36% of their size), mostly too low. That missed our marks, but beat predicting no change between like cases. HSE06's isotropic hyperfine couplings were a median of 22% from 9 measured ones. That missed our marks, but beat predicting no change between like cases. On Al₂O₃ on In-terminated InP(001): The disorder of so small a cell leaves a built-in field of about 0.5 V/nm in the film, in HSE06, which shifts its levels with depth."], "members": [{"member": "1.1 Å into the InP from interface 2, the lower cation-terminated (001) face of InP under Al₂O₃ (at P14, which was bonded to four In)", "note": "In HSE06 these two charges are never the lowest together. In HSE06 these atoms have left their sites in the clean stack, by up to 2.0 Å: in charge +4, +3, +2, +1 and 0, In263. The energies and levels of such a charge include that rearrangement. In charge +4 and +1 the atoms ended in different forms in HSE06 and r²SCAN, so part of their difference is one of structure. In HSE06's charge −2 the stack has rebonded well beyond the defect, and an atom over 5 Å away has moved by over 1 Å. Its energy and levels include that rearrangement.", "HISS": 0.8}, {"member": "4.7 Å into the InP from interface 2, the lower cation-terminated (001) face of InP under Al₂O₃ (at P25, which was bonded to four In)", "note": "In HSE06 these atoms have left their sites in the clean stack, by up to 1.7 Å: in charge +4 and +3, In263. The energies and levels of such a charge include that rearrangement. In charge +2 the atoms ended in different forms in HSE06 and r²SCAN, so part of their difference is one of structure.", "HSE06": 0.51, "HISS": 0.63, "TASK": 0.41, "r²SCAN": 0.29}, {"member": "7.8 Å into the InP from interface 2, the lower cation-terminated (001) face of InP under Al₂O₃ (at P46, which was bonded to four In)", "note": "In HSE06 these atoms have left their sites in the clean stack, by up to 1.9 Å: in charge +4 and +3, In263. The energies and levels of such a charge include that rearrangement. In charge +3 the atoms ended in different forms in HSE06 and r²SCAN, so part of their difference is one of structure.", "HSE06": 0.59, "HISS": 0.73, "r²SCAN": 0.36}]}, {"quantity": "the level 0/−1, in eV over the valence edge of InP", "methods_and_checks": ["Plane-wave PAW DFT, with waves that fade out about a cutoff of 510 eV and end at 561, the one k-point (¼, ¼, ¼) and 0.01 eV of Gaussian smearing. The meta-GGA r²SCAN and the screened hybrid HSE06 each relaxed all the atoms, at a fixed lattice. Each cell is a periodic stack of 200 to 350 atoms or so, and a charge's images are corrected for in a model of layered dielectrics. Each charge has the lowest form that a search found near that site with the charge kept at the defect. Where a level lies outside the stack's gap, one of its charges is only metastable, and may lie several eV over a form that gives its carrier to the bands. A layer's band edges are calculated apart, in the same functional on a k-mesh, and lined up by the potential at its inner atoms. They are the bulk material's, and lack a thin layer's confinement, though a monolayer's are those of the lone sheet. A crystal's have r²SCAN's shift from spin–orbit coupling, which nothing else has, and a glass's lie in the tails of its bands. Against 10 measured levels of dangling bonds at Si and SiC under SiO₂, HSE06 was 0.58 eV off on average (28% of the gap). That failed our check, as it did no better between like cases than predicting no change. On Si its +1/0 levels were on average 0.31 eV too low (28%), and its 0/−1 levels 0.13 eV too high (12%). On SiC those of a C adatom over a second-layer C, which may not be the measured centre, were 2.01 eV too high (62%). Against 46 measured levels of main-group defects in bulk crystals, placed in the middle of such stacks' channels, HSE06 gave a value for 43, and was 0.13 eV off on average (7% of the gap). That missed our marks, but beat predicting no change between like cases. Against 24 measured levels of transition metals placed likewise, HSE06 was 0.18 eV off on average (13% of the gap). That passed our check. Against 9 measured levels in insulators, which are less surely assigned, HSE06 gave a value for 7, and was 0.54 eV off on average (8% of the insulator's calculated gap), mostly too low. That missed our marks, but beat predicting no change between like cases. Against 36 measured valence offsets at insulators, HSE06 was 0.73 eV off on average (36% of their size), mostly too low. That missed our marks, but beat predicting no change between like cases. HSE06's isotropic hyperfine couplings were a median of 22% from 9 measured ones. That missed our marks, but beat predicting no change between like cases. On Al₂O₃ on In-terminated InP(001): The disorder of so small a cell leaves a built-in field of about 0.5 V/nm in the film, in HSE06, which shifts its levels with depth."], "members": [{"member": "1.1 Å into the InP from interface 2, the lower cation-terminated (001) face of InP under Al₂O₃ (at P14, which was bonded to four In)", "note": "In HSE06 these atoms have left their sites in the clean stack, by up to 2.0 Å: in charge +4, +3, +2, +1 and 0, In263. The energies and levels of such a charge include that rearrangement. In charge +4 and +1 the atoms ended in different forms in HSE06 and r²SCAN, so part of their difference is one of structure. In HSE06's charge −2 the stack has rebonded well beyond the defect, and an atom over 5 Å away has moved by over 1 Å. Its energy and levels include that rearrangement.", "HSE06": 1.34, "HISS": 1.49, "TASK": 1.02, "r²SCAN": 1.07}, {"member": "4.7 Å into the InP from interface 2, the lower cation-terminated (001) face of InP under Al₂O₃ (at P25, which was bonded to four In)", "note": "In HSE06 these atoms have left their sites in the clean stack, by up to 1.7 Å: in charge +4 and +3, In263. The energies and levels of such a charge include that rearrangement. In charge +2 the atoms ended in different forms in HSE06 and r²SCAN, so part of their difference is one of structure.", "HSE06": 0.98, "HISS": 1.09, "TASK": 0.9, "r²SCAN": 0.74}, {"member": "7.8 Å into the InP from interface 2, the lower cation-terminated (001) face of InP under Al₂O₃ (at P46, which was bonded to four In)", "note": "In HSE06 these atoms have left their sites in the clean stack, by up to 1.9 Å: in charge +4 and +3, In263. The energies and levels of such a charge include that rearrangement. In charge +3 the atoms ended in different forms in HSE06 and r²SCAN, so part of their difference is one of structure.", "HSE06": 0.94, "HISS": 1.11, "TASK": 0.91, "r²SCAN": 0.7}], "agreement": {"margin": 0.05, "HISS against HSE06": {"on_each_member's_sign": {"agree": 3, "disagree": 0}, "on_each_pair's_order": {"agree": 2, "disagree": 0, "too_close_to_tell": 1}, "mean_difference": 0.143, "mean_absolute_difference_as_percent_of_the_mean_size": 13.2, "mean_absolute_difference_in_changes_between_members_as_percent_of_their_mean_size": 15.0}, "TASK against HSE06": {"on_each_member's_sign": {"agree": 3, "disagree": 0}, "on_each_pair's_order": {"agree": 2, "disagree": 0, "too_close_to_tell": 1}, "mean_difference": -0.143, "mean_absolute_difference_as_percent_of_the_mean_size": 13.2, "mean_absolute_difference_in_changes_between_members_as_percent_of_their_mean_size": 72.5}, "r²SCAN against HSE06": {"on_each_member's_sign": {"agree": 3, "disagree": 0}, "on_each_pair's_order": {"agree": 2, "disagree": 0, "too_close_to_tell": 1}, "mean_difference": -0.25, "mean_absolute_difference_as_percent_of_the_mean_size": 23.0, "mean_absolute_difference_in_changes_between_members_as_percent_of_their_mean_size": 7.5}}}, {"quantity": "the level −1/−2, in eV over the valence edge of InP", "methods_and_checks": ["Plane-wave PAW DFT, with waves that fade out about a cutoff of 510 eV and end at 561, the one k-point (¼, ¼, ¼) and 0.01 eV of Gaussian smearing. The meta-GGA r²SCAN and the screened hybrid HSE06 each relaxed all the atoms, at a fixed lattice. Each cell is a periodic stack of 200 to 350 atoms or so, and a charge's images are corrected for in a model of layered dielectrics. Each charge has the lowest form that a search found near that site with the charge kept at the defect. Where a level lies outside the stack's gap, one of its charges is only metastable, and may lie several eV over a form that gives its carrier to the bands. A layer's band edges are calculated apart, in the same functional on a k-mesh, and lined up by the potential at its inner atoms. They are the bulk material's, and lack a thin layer's confinement, though a monolayer's are those of the lone sheet. A crystal's have r²SCAN's shift from spin–orbit coupling, which nothing else has, and a glass's lie in the tails of its bands. Against 10 measured levels of dangling bonds at Si and SiC under SiO₂, HSE06 was 0.58 eV off on average (28% of the gap). That failed our check, as it did no better between like cases than predicting no change. On Si its +1/0 levels were on average 0.31 eV too low (28%), and its 0/−1 levels 0.13 eV too high (12%). On SiC those of a C adatom over a second-layer C, which may not be the measured centre, were 2.01 eV too high (62%). Against 46 measured levels of main-group defects in bulk crystals, placed in the middle of such stacks' channels, HSE06 gave a value for 43, and was 0.13 eV off on average (7% of the gap). That missed our marks, but beat predicting no change between like cases. Against 24 measured levels of transition metals placed likewise, HSE06 was 0.18 eV off on average (13% of the gap). That passed our check. Against 9 measured levels in insulators, which are less surely assigned, HSE06 gave a value for 7, and was 0.54 eV off on average (8% of the insulator's calculated gap), mostly too low. That missed our marks, but beat predicting no change between like cases. Against 36 measured valence offsets at insulators, HSE06 was 0.73 eV off on average (36% of their size), mostly too low. That missed our marks, but beat predicting no change between like cases. HSE06's isotropic hyperfine couplings were a median of 22% from 9 measured ones. That missed our marks, but beat predicting no change between like cases. On Al₂O₃ on In-terminated InP(001): The disorder of so small a cell leaves a built-in field of about 0.5 V/nm in the film, in HSE06, which shifts its levels with depth."], "members": [{"member": "1.1 Å into the InP from interface 2, the lower cation-terminated (001) face of InP under Al₂O₃ (at P14, which was bonded to four In)", "note": "In HSE06 these atoms have left their sites in the clean stack, by up to 2.0 Å: in charge +4, +3, +2, +1 and 0, In263. The energies and levels of such a charge include that rearrangement. In charge +4 and +1 the atoms ended in different forms in HSE06 and r²SCAN, so part of their difference is one of structure. In HSE06's charge −2 the stack has rebonded well beyond the defect, and an atom over 5 Å away has moved by over 1 Å. Its energy and levels include that rearrangement.", "HSE06": 1.59, "HISS": 1.79, "TASK": 1.55, "r²SCAN": 1.35}, {"member": "4.7 Å into the InP from interface 2, the lower cation-terminated (001) face of InP under Al₂O₃ (at P25, which was bonded to four In)", "note": "In HSE06 these atoms have left their sites in the clean stack, by up to 1.7 Å: in charge +4 and +3, In263. The energies and levels of such a charge include that rearrangement. In charge +2 the atoms ended in different forms in HSE06 and r²SCAN, so part of their difference is one of structure.", "HSE06": 1.4, "HISS": 1.59, "TASK": 1.39, "r²SCAN": 1.18}, {"member": "7.8 Å into the InP from interface 2, the lower cation-terminated (001) face of InP under Al₂O₃ (at P46, which was bonded to four In)", "note": "In HSE06 these atoms have left their sites in the clean stack, by up to 1.9 Å: in charge +4 and +3, In263. The energies and levels of such a charge include that rearrangement. In charge +3 the atoms ended in different forms in HSE06 and r²SCAN, so part of their difference is one of structure.", "HSE06": 1.36, "HISS": 1.56, "TASK": 1.32, "r²SCAN": 1.13}], "agreement": {"margin": 0.05, "HISS against HSE06": {"on_each_member's_sign": {"agree": 3, "disagree": 0}, "on_each_pair's_order": {"agree": 2, "disagree": 0, "too_close_to_tell": 1}, "mean_difference": 0.197, "mean_absolute_difference_as_percent_of_the_mean_size": 13.6, "mean_absolute_difference_in_changes_between_members_as_percent_of_their_mean_size": 4.3}, "TASK against HSE06": {"on_each_member's_sign": {"agree": 3, "disagree": 0}, "on_each_pair's_order": {"agree": 2, "disagree": 0, "too_close_to_tell": 1}, "mean_difference": -0.03, "mean_absolute_difference_as_percent_of_the_mean_size": 2.1, "mean_absolute_difference_in_changes_between_members_as_percent_of_their_mean_size": 13.0}, "r²SCAN against HSE06": {"on_each_member's_sign": {"agree": 3, "disagree": 0}, "on_each_pair's_order": {"agree": 2, "disagree": 0, "too_close_to_tell": 1}, "mean_difference": -0.23, "mean_absolute_difference_as_percent_of_the_mean_size": 15.9, "mean_absolute_difference_in_changes_between_members_as_percent_of_their_mean_size": 8.7}}}, {"quantity": "the formation energy of charge +4, in eV, with atoms exchanged with their elements and the Fermi level at the valence edge of InP"}, {"quantity": "the formation energy of charge +3, in eV, with atoms exchanged with their elements and the Fermi level at the valence edge of InP"}, {"quantity": "the formation energy of charge +2, in eV, with atoms exchanged with their elements and the Fermi level at the valence edge of InP"}, {"quantity": "the formation energy of charge +1, in eV, with atoms exchanged with their elements and the Fermi level at the valence edge of InP"}, {"quantity": "the formation energy of charge 0, in eV, with atoms exchanged with their elements"}, {"quantity": "the formation energy of charge −1, in eV, with atoms exchanged with their elements and the Fermi level at the valence edge of InP"}, {"quantity": "the formation energy of charge −2, in eV, with atoms exchanged with their elements and the Fermi level at the valence edge of InP"}]}